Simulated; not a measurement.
{"material": "amorphous Y₀.₈Ga₀.₂O₀.₉₁N₀.₃₉ on 4H-SiC", "family": "amorphous insulators on GaN and silicon carbide", "design": {"channel": "4H-SiC", "host": "Y", "guest": "Ga", "share": 0.2, "nitrogen": 0.3}, "what": "one cell of amorphous Y₀.₈Ga₀.₂O₀.₉₁N₀.₃₉", "formula": "Ga9Y37N18O42", "method": "Quenched from the melt with the learned potential PET-MAD, which also gave the vibrations, and relaxed with its cell in r²SCAN (our DFT code). The gap with vibrations is from one snapshot, so its difference from the gap at rest is noisy. A gap is at Γ. It passes over one filled level for every 20 anions, and up to as many empty ones that are spread over fewer than ten atoms. The optical permittivity is from r²SCAN in VASP.", "check_against_measurements": {"summary": "Barriers for holes were compared with 18 photoemission values from three groups, mostly of simple oxides on GaN. A change of insulator within one group's values was 0.63 eV off, against 1.03 eV for predicting no change, but among the metal oxides alone it was hardly better than predicting no change. Barriers for electrons failed the same check (1.6 eV off, no better than no change), and oxynitrides, the interface's own dipole and the other properties are unchecked.", "properties": {"barrier for holes": {"bar": "missed, with an error in a change of 0.63 eV, where 0.5 was allowed and predicting no change gives 1.03", "least_change_taken_as_resolved": "0.65 eV"}}, "failed": {"barrier for electrons": "an error in a change of 1.63 eV, against a bar of 0.50 and 1.60 for predicting no change"}}, "known_limit": "Against 12 measured cases on GaN and SiC, ten of this method's conduction edges were within about 0.8 eV, as often high as low. MgO's was about 3 eV too low, and that of an oxide of Al and Ti 1.5 eV too high. So a change in the barrier for electrons between insulators was no better than predicting none.", "caveats": ["By our own rule, a cell is partly crystallised if its cations' strongest Bragg peak is over half a perfect crystal's. Glassy ones have 0.15 to 0.4 of it, and some lie between.", "The hybrid's gaps of these glasses can miss those of real films by about 2 eV either way. Silica's is 9.9 eV against a measured 8.9 (Afanas'ev and Stesmans, 2000), and MgO's barriers on GaN are 2.3 eV for holes and 0.1 for electrons, against a measured 1.2 and 2.8 (Supardan and colleagues, 2019)."], "quench_ps": 13.8, "partly_crystallised": false, "density_g_cm3": 4.916, "optical_permittivity_zz": 4.43, "gap_ev": {"r2scan": 2.697, "hse06": 3.476, "dielectric_dependent_pbe0": 4.011, "dielectric_dependent_pbe0_with_vibrations": 3.651}, "cations": {"Ga": {"anions_around": 3.889, "median_bond_angstrom": 1.916}, "Y": {"anions_around": 5.649, "median_bond_angstrom": 2.299}}, "largest_force_left_ev_angstrom": 0.046, "structure_from_learned_potential": {"lattice_angstrom": [[11.816, 0.0, 0.0], [0.0, 11.816, 0.0], [0.0, 0.0, 11.816]], "sites_fractional": [["Y", 0.7225, 0.3416, 0.8476], ["Y", 0.9843, 0.0156, 0.5403], ["Ga", 0.5307, 0.7264, 0.148], ["Y", 0.5531, 0.4809, 0.3216], ["N", 0.2971, 0.5343, 0.1138], ["Y", 0.2699, 0.7254, 0.1686], ["Y", 0.7409, 0.5777, 0.0317], ["Y", 0.5044, 0.7709, 0.4126], ["N", 0.4737, 0.0922, 0.3193], ["O", 0.935, 0.4032, 0.4955], ["O", 0.5455, 0.346, 0.1846], ["Y", 0.0482, 0.3041, 0.3586], ["N", 0.4778, 0.1415, 0.052], ["Y", 0.4917, 0.9206, 0.6514], ["N", 0.5823, 0.5814, 0.1502], ["O", 0.2839, 0.1811, 0.468], ["O", 0.8347, 0.4674, 0.148], ["O", 0.8489, 0.7131, 0.1135], ["O", 0.8945, 0.9615, 0.372], ["Y", 0.9617, 0.5906, 0.5424], ["Y", 0.0346, 0.0177, 0.8414], ["Y", 0.168, 0.8163, 0.6139], ["N", 0.4172, 0.0957, 0.6528], ["N", 0.1132, 0.409, 0.9072], ["O", 0.8577, 0.4733, 0.9065], ["Y", 0.6721, 0.0272, 0.377], ["Y", 0.7497, 0.3411, 0.5314], ["Y", 0.7295, 0.0997, 0.6931], ["O", 0.1091, 0.1171, 0.2628], ["Ga", 0.2934, 0.3383, 0.484], ["Ga", 0.2397, 0.41, 0.2197], ["N", 0.423, 0.7885, 0.0462], ["N", 0.2616, 0.1566, 0.9145], ["N", 0.3642, 0.5377, 0.6416], ["N", 0.2072, 0.4249, 0.383], ["O", 0.924, 0.6507, 0.3726], ["Ga", 0.3827, 0.685, 0.6881], ["O", 0.0661, 0.6246, 0.0059], ["O", 0.971, 0.8159, 0.575], ["Y", 0.2813, 0.5882, 0.4568], ["Ga", 0.457, 0.2112, 0.2086], ["O", 0.9169, 0.2625, 0.2391], ["O", 0.4419, 0.9448, 0.8388], ["O", 0.5856, 0.9092, 0.4972], ["Ga", 0.3497, 0.2465, 0.0147], ["Ga", 0.132, 0.2494, 0.9021], ["O", 0.7235, 0.7116, 0.887], ["Y", 0.2539, 0.0444, 0.3492], ["O", 0.3653, 0.793, 0.566], ["N", 0.6383, 0.1737, 0.8375], ["Y", 0.6699, 0.1216, 0.0199], ["O", 0.3868, 0.3627, 0.9031], ["O", 0.2259, 0.3264, 0.6363], ["O", 0.9695, 0.7905, 0.8445], ["O", 0.894, 0.0075, 0.7074], ["Y", 0.9497, 0.3476, 0.0493], ["Y", 0.0195, 0.8065, 0.3761], ["O", 0.0871, 0.7503, 0.2105], ["Y", 0.7573, 0.8706, 0.1562], ["O", 0.7693, 0.2801, 0.022], ["N", 0.145, 0.9243, 0.9736], ["Y", 0.2295, 0.1363, 0.645], ["Y", 0.4734, 0.9692, 0.1539], ["Y", 0.4709, 0.4652, 0.0424], ["O", 0.0447, 0.1889, 0.5201], ["Y", 0.6604, 0.5973, 0.7558], ["Y", 0.8433, 0.8198, 0.7202], ["N", 0.451, 0.3691, 0.4666], ["Y", 0.0107, 0.3236, 0.6536], ["O", 0.6145, 0.4908, 0.9074], ["O", 0.6701, 0.9179, 0.7376], ["O", 0.6445, 0.9365, 0.0313], ["Y", 0.7395, 0.3037, 0.2147], ["O", 0.1346, 0.9803, 0.6899], ["Y", 0.9245, 0.0786, 0.2209], ["Ga", 0.4973, 0.4773, 0.5736], ["O", 0.0743, 0.1887, 0.767], ["Y", 0.3009, 0.8508, 0.9073], ["N", 0.5877, 0.8379, 0.2519], ["Y", 0.4522, 0.1331, 0.8366], ["O", 0.1312, 0.6781, 0.4914], ["N", 0.0806, 0.4291, 0.1719], ["O", 0.7037, 0.4034, 0.3659], ["Y", 0.2624, 0.4387, 0.7729], ["O", 0.03, 0.1711, 0.004], ["O", 0.8357, 0.6305, 0.683], ["Y", 0.4855, 0.1811, 0.4946], ["O", 0.1451, 0.9343, 0.4574], ["O", 0.0621, 0.5092, 0.6866], ["O", 0.9124, 0.9509, 0.091], ["N", 0.308, 0.2702, 0.168], ["Y", 0.0086, 0.8041, 0.0303], ["O", 0.633, 0.4415, 0.6495], ["N", 0.6824, 0.1622, 0.514], ["Ga", 0.157, 0.4969, 0.0389], ["O", 0.535, 0.5998, 0.4698], ["O", 0.5218, 0.7254, 0.7439], ["Y", 0.9841, 0.5824, 0.8373], ["O", 0.2904, 0.9524, 0.1911], ["O", 0.8297, 0.2824, 0.6988], ["N", 0.732, 0.0959, 0.2094], ["Y", 0.1828, 0.0735, 0.0828], ["O", 0.2567, 0.7359, 0.7685], ["Y", 0.5888, 0.8373, 0.8919], ["Y", 0.9644, 0.5863, 0.2075], ["O", 0.352, 0.6974, 0.3252]]}, "structure_after_r2scan": {"lattice_angstrom": [[11.755, 0.093, 0.119], [0.093, 11.879, 0.356], [0.119, 0.356, 11.724]], "sites_fractional": [["Y", 0.7196, 0.3442, 0.8405], ["Y", 0.9912, 0.0203, 0.5373], ["Ga", 0.5316, 0.7234, 0.1505], ["Y", 0.5385, 0.4942, 0.3205], ["N", 0.2946, 0.5238, 0.103], ["Y", 0.2795, 0.6955, 0.1722], ["Y", 0.7416, 0.578, 0.0234], ["Y", 0.5133, 0.764, 0.4231], ["N", 0.4775, 0.0926, 0.3234], ["O", 0.9329, 0.4188, 0.4842], ["O", 0.5347, 0.3494, 0.1913], ["Y", 0.0427, 0.3031, 0.3503], ["N", 0.479, 0.1433, 0.0532], ["Y", 0.4966, 0.9235, 0.6512], ["N", 0.5813, 0.5791, 0.1387], ["O", 0.2883, 0.1805, 0.4742], ["O", 0.8277, 0.464, 0.1493], ["O", 0.8505, 0.7029, 0.1084], ["O", 0.8876, 0.9822, 0.3928], ["Y", 0.9614, 0.6123, 0.5414], ["Y", 0.0318, 0.0072, 0.8348], ["Y", 0.1702, 0.8187, 0.6], ["N", 0.4285, 0.1018, 0.6541], ["N", 0.1063, 0.4051, 0.9081], ["O", 0.857, 0.4657, 0.9076], ["Y", 0.6856, 0.0271, 0.3871], ["Y", 0.7502, 0.3541, 0.5252], ["Y", 0.7303, 0.1084, 0.6894], ["O", 0.1047, 0.1252, 0.2656], ["Ga", 0.2889, 0.3349, 0.4823], ["Ga", 0.2354, 0.4029, 0.2145], ["N", 0.4192, 0.787, 0.0513], ["N", 0.2611, 0.162, 0.9105], ["N", 0.3652, 0.5433, 0.6429], ["N", 0.2025, 0.4219, 0.3772], ["O", 0.91, 0.6787, 0.3731], ["Ga", 0.3819, 0.6887, 0.6848], ["O", 0.082, 0.6326, 0.9715], ["O", 0.9786, 0.8125, 0.5892], ["Y", 0.2724, 0.5743, 0.4604], ["Ga", 0.4535, 0.2101, 0.2068], ["O", 0.9022, 0.2601, 0.2455], ["O", 0.4381, 0.9433, 0.8409], ["O", 0.5984, 0.8993, 0.499], ["Ga", 0.3455, 0.2481, 0.0115], ["Ga", 0.1217, 0.2448, 0.9017], ["O", 0.7222, 0.712, 0.8743], ["Y", 0.256, 0.058, 0.3479], ["O", 0.3713, 0.8007, 0.5582], ["N", 0.6404, 0.1761, 0.8371], ["Y", 0.671, 0.1197, 0.0209], ["O", 0.3859, 0.3682, 0.9019], ["O", 0.2256, 0.328, 0.6369], ["O", 0.9431, 0.843, 0.8695], ["O", 0.8919, 0.0128, 0.6981], ["Y", 0.9425, 0.3463, 0.0529], ["Y", 0.0218, 0.8212, 0.3472], ["O", 0.0963, 0.7131, 0.2084], ["Y", 0.7589, 0.8655, 0.1655], ["O", 0.7595, 0.281, 0.0272], ["N", 0.1459, 0.9222, 0.9756], ["Y", 0.2355, 0.1393, 0.657], ["Y", 0.4757, 0.9687, 0.1628], ["Y", 0.4736, 0.4637, 0.0366], ["O", 0.0468, 0.1965, 0.5179], ["Y", 0.6578, 0.6032, 0.7457], ["Y", 0.8382, 0.8272, 0.7288], ["N", 0.4441, 0.3803, 0.4703], ["Y", 0.0114, 0.3266, 0.6418], ["O", 0.6152, 0.4949, 0.9012], ["O", 0.6675, 0.926, 0.7383], ["O", 0.6559, 0.9306, 0.0264], ["Y", 0.7274, 0.3122, 0.2168], ["O", 0.1409, 0.9803, 0.6831], ["Y", 0.9243, 0.0789, 0.2234], ["Ga", 0.4988, 0.477, 0.5785], ["O", 0.0687, 0.189, 0.7677], ["Y", 0.2979, 0.8422, 0.9065], ["N", 0.5878, 0.8253, 0.2527], ["Y", 0.4561, 0.1298, 0.8387], ["O", 0.1327, 0.6852, 0.4765], ["N", 0.0721, 0.4299, 0.171], ["O", 0.694, 0.4144, 0.3598], ["Y", 0.259, 0.437, 0.771], ["O", 0.0216, 0.1663, 0.0144], ["O", 0.8421, 0.6331, 0.69], ["Y", 0.4899, 0.1887, 0.4891], ["O", 0.1431, 0.9353, 0.4438], ["O", 0.0686, 0.5093, 0.676], ["O", 0.9514, 0.904, 0.1771], ["N", 0.3004, 0.2619, 0.1673], ["Y", 0.0153, 0.7934, 0.0382], ["O", 0.6343, 0.4377, 0.6586], ["N", 0.686, 0.1725, 0.5061], ["Ga", 0.1493, 0.4977, 0.0336], ["O", 0.5639, 0.5967, 0.4822], ["O", 0.5172, 0.7321, 0.7447], ["Y", 0.9864, 0.5655, 0.8296], ["O", 0.2936, 0.9622, 0.1987], ["O", 0.8306, 0.2877, 0.6924], ["N", 0.7368, 0.0636, 0.2014], ["Y", 0.1811, 0.0656, 0.0815], ["O", 0.2545, 0.74, 0.7628], ["Y", 0.5868, 0.8369, 0.8965], ["Y", 0.9462, 0.5788, 0.2272], ["O", 0.3797, 0.6548, 0.325]]}, "run_times": ["r²SCAN and HSE06 on the channel's crystal in our DFT code (8 atoms): 8 s on 16 vCPUs (Intel Xeon).", "melt, quench and vibrations of the glass with PET-MAD, 6 runs (106 atoms): 1,852 to 4,318 s each on 4 vCPUs (AMD EPYC).", "r²SCAN relaxation of the glass in our DFT code, 6 runs (106 atoms): 170 to 486 s each on 16 vCPUs (Intel Xeon).", "levels of the glass in our DFT code, once with HSE06 and twice with dielectric-dependent PBE0, 6 runs (106 atoms): 339 to 698 s each on 16 vCPUs (Intel Xeon).", "melt and quench of the insulator on the channel with PET-MAD, 10 runs (282 atoms): 1,241 to 2,093 s each on 16 vCPUs (AMD EPYC).", "r²SCAN relaxation of the stack in our DFT code, 10 runs (378 atoms): 230 to 674 s each on 16 vCPUs (Intel Xeon)."]}